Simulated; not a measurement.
{"formula": "MnZn3", "space_group": "Pm-3m", "property": "Bader charges", "method": {"name": "r²SCAN, with Bader's analysis of the density", "program": "our DFT code", "known_error": "In our tests on over 100 crystals, our DFT code's and VASP's mean charges of an element differed by 0.01 e in the median, and by about 0.3 e at most, in perchlorates, where our DFT code's match a calculation with all the electrons."}, "notes": ["A Bader charge is not an oxidation state: in a salt it's usually smaller, and in an alloy it also counts how the atoms share the space.", "Our own script averages the atoms' charges, and gives any maximum of the density on a bond between two like atoms of a non-metal or metalloid to those atoms.", "Electrons between the atoms, as in an electride, count as an atom's unless the density has a maximum there.", "The remaining notes are on the crystal's structure and ground state.", "r²SCAN can give a metal moments that are too large, or that the real one lacks, and can choose the wrong order."], "structure": {"cell": {"a": 3.809}, "sites": [["Mn", "1a", 0, 0, 0], ["Zn", "3c", 0, 0.5, 0.5]], "relaxed_in": "r²SCAN", "starting_structure": "a measured one from the Crystallography Open Database"}, "values": {"mean_charges_e": {"Mn": 0.44, "Zn": -0.15}, "mean_basin_volumes_Å3": {"Mn": 12.7, "Zn": 14.2}}, "ground_state": {"method": "r²SCAN", "program": "our DFT code", "energy_above_hull_meV_per_atom": 0, "magnetic_order": "antiferromagnetic"}, "run_times": {"this_property": ["Our DFT code, r²SCAN single point with Bader charges (8 atoms, 784 k-points, spin-polarised): 47 s on 4 vCPUs (Intel Xeon)."]}}